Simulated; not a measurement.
{"formula": "Ca2B2O5", "space_group": "P2_12_12_1", "property": "phonon spectrum", "method": {"name": "harmonic phonons by finite displacements in r²SCAN", "program": "The DFT code for the forces and phonopy 4.13 for the interpolation, with our own scripts for the force constants and sums", "known_error": "In our tests of r²SCAN on insulators without moments, the highest optical frequency at Γ, without any longitudinal shift, was typically 1.3% from the measured one (91 crystals) and the entropy at 298 K 1.2% (62), with nine in ten within about 6 and 4%, but one soft polar mode was 30% too low."}, "notes": ["The force constants are from frozen waves at 10 distinct wavevectors, on a superlattice that is at least 14 Å across.", "The LO–TO splitting is from Born charges and ε∞ found by perturbation theory with r²SCAN.", "The optical frequencies at Γ are without the shift of the longitudinal modes.", "The sums over the modes are given whether or not the crystal survives to each temperature, and leave out anharmonicity and thermal expansion.", "An instability between the calculated wavevectors could be missed, as could a weak one to a uniform strain.", "The Debye temperature is that of a Debye spectrum with the same mean frequency, and can lie far from the usual one, which rests on the sound waves.", "The dispersion's lines are in the reciprocal axes of the conventional cell, and run from Γ up to the wave that doubles the primitive cell. A point with * is interpolated, which is least sure for the lowest branches, and can make a real mode imaginary. At ζ = 0 the longitudinal modes have their shift for that direction. Only the lowest and the highest modes are listed, and … stands for the rest.", "Wavevectors q are in the reciprocal axes of the conventional cell.", "The remaining notes are on the crystal's structure and ground state.", "The gap in r²SCAN is typically 20 to 30% too narrow, by our tests."], "structure": {"cell": {"a": 3.545, "b": 6.342, "c": 19.217}, "sites": [["Ca", "4a", 0.2045, 0.1988, 0.2893], ["Ca", "4a", 0.2027, 0.058, 0.5619], ["B", "4a", 0.1439, 0.4984, 0.5825], ["B", "4a", 0.1845, 0.2841, 0.8437], ["O", "4a", 0.0019, 0.2019, 0.9039], ["O", "4a", 0.1879, 0.5154, 0.3523], ["O", "4a", 0.2007, 0.4422, 0.5153], ["O", "4a", 0.2072, 0.3596, 0.635], ["O", "4a", 0.2094, 0.1745, 0.7832]], "relaxed_in": "r²SCAN", "starting_structure": "a measured one from the Crystallography Open Database"}, "values": {"has_imaginary_modes": false, "highest_frequency_cm-1": 1481, "optical_frequencies_at_gamma_cm-1": [52, 60, 70, 73, 92, 108, 109, 114, 128, 136, 143, 143, 149, 152, 158, 160, 165, 172, 179, 179, 182, 187, 206, 213, 218, 218, 221, 234, 240, 242, 245, 254, 254, 258, 261, 266, 267, 276, 279, 280, 287, 290, 291, 291, 294, 297, 297, 300, 302, 304, 312, 318, 331, 334, 345, 374, 376, 447, 451, 453, 457, 473, 478, 485, 490, 620, 622, 625, 632, 668, 668, 672, 673, 720, 721, 721, 721, 728, 729, 729, 730, 824, 825, 827, 828, 1007, 1007, 1008, 1009, 1161, 1173, 1179, 1180, 1285, 1287, 1290, 1291, 1346, 1360, 1369, 1380, 1412, 1432, 1448, 1471], "highest_longitudinal_frequency_at_gamma_cm-1": 1481, "frequencies_at_zone_boundary_cm-1": {"q = (0, 0, 1/2)": [30, 30, 36, 36, 65, 65, 85, 85, 90, 90, 124, 124, 140, 140, 152, 152, 159, 159, 160, 160, 174, 174, 188, 188, 194, 194, 213, 213, 222, 222, 237, 237, 244, 244, 252, 252, 260, 260, 266, 266, 278, 278, 287, 287, 291, 291, 295, 295, 300, 300, 302, 302, 311, 311, 333, 333, 354, 354, 392, 392, 448, 448, 456, 456, 475, 475, 488, 488, 623, 623, 631, 631, 668, 668, 673, 673, 721, 721, 721, 721, 728, 728, 730, 730, 825, 825, 828, 828, 1007, 1007, 1009, 1009, 1175, 1175, 1184, 1184, 1287, 1287, 1291, 1291, 1354, 1354, 1397, 1397, 1442, 1442, 1473, 1473], "q = (0, 1/2, 0)": [77, 77, 80, 80, 92, 92, 112, 112, 118, 118, 120, 120, 139, 139, 147, 147, 156, 156, 172, 172, 180, 180, 198, 198, 218, 218, 220, 220, 231, 231, 235, 235, 249, 249, 252, 252, 262, 262, 269, 269, 279, 279, 282, 282, 285, 285, 290, 290, 298, 298, 302, 302, 313, 313, 316, 316, 333, 333, 348, 348, 461, 461, 465, 465, 477, 477, 490, 490, 621, 621, 623, 623, 668, 668, 670, 670, 720, 720, 721, 721, 729, 729, 729, 729, 827, 827, 829, 829, 1010, 1010, 1011, 1011, 1180, 1180, 1212, 1212, 1287, 1287, 1290, 1290, 1332, 1332, 1390, 1390, 1444, 1444, 1465, 1465], "q = (0, 1/2, 1/2)": [78, 78, 78, 78, 94, 94, 109, 109, 119, 119, 123, 123, 140, 140, 140, 140, 156, 156, 170, 170, 188, 188, 196, 196, 215, 215, 220, 220, 234, 234, 237, 237, 246, 246, 252, 252, 260, 260, 272, 272, 278, 278, 278, 278, 287, 287, 290, 290, 299, 299, 300, 300, 314, 314, 321, 321, 339, 339, 339, 339, 463, 463, 463, 463, 477, 477, 490, 490, 622, 622, 622, 622, 668, 668, 670, 670, 720, 720, 721, 721, 729, 729, 729, 729, 828, 828, 829, 829, 1010, 1010, 1011, 1011, 1180, 1180, 1212, 1212, 1287, 1287, 1290, 1290, 1333, 1333, 1390, 1390, 1444, 1444, 1465, 1465], "q = (1/2, 0, 0)": [109, 109, 118, 118, 121, 121, 133, 133, 140, 140, 146, 146, 166, 166, 172, 172, 177, 177, 185, 185, 191, 191, 198, 198, 223, 223, 228, 228, 242, 242, 246, 246, 250, 250, 258, 258, 269, 269, 274, 274, 284, 284, 288, 288, 299, 299, 304, 304, 312, 312, 317, 317, 327, 327, 332, 332, 361, 361, 362, 362, 450, 450, 456, 456, 471, 471, 473, 473, 618, 618, 620, 620, 667, 667, 668, 668, 736, 736, 739, 739, 767, 767, 768, 768, 821, 821, 824, 824, 1009, 1009, 1011, 1011, 1163, 1163, 1168, 1168, 1268, 1268, 1269, 1269, 1336, 1336, 1340, 1340, 1353, 1353, 1361, 1361], "q = (1/2, 0, 1/2)": [110, 110, 116, 116, 123, 123, 135, 135, 140, 140, 143, 143, 167, 167, 173, 173, 177, 177, 184, 184, 194, 194, 196, 196, 224, 224, 227, 227, 243, 243, 246, 246, 250, 250, 257, 257, 270, 270, 275, 275, 284, 284, 287, 287, 299, 299, 304, 304, 312, 312, 316, 316, 327, 327, 332, 332, 361, 361, 362, 362, 450, 450, 456, 456, 471, 471, 473, 473, 618, 618, 620, 620, 667, 667, 668, 668, 736, 736, 740, 740, 767, 767, 768, 768, 821, 821, 824, 824, 1009, 1009, 1011, 1011, 1163, 1163, 1168, 1168, 1268, 1268, 1269, 1269, 1337, 1337, 1340, 1340, 1353, 1353, 1361, 1361], "q = (1/2, 1/2, 0)": [126, 126, 127, 127, 138, 138, 140, 140, 152, 152, 152, 152, 174, 174, 176, 176, 185, 185, 189, 189, 194, 194, 194, 194, 209, 209, 217, 217, 227, 227, 229, 229, 240, 240, 243, 243, 276, 276, 279, 279, 284, 284, 287, 287, 307, 307, 308, 308, 313, 313, 322, 322, 332, 332, 336, 336, 348, 348, 352, 352, 454, 454, 454, 454, 485, 485, 485, 485, 619, 619, 620, 620, 662, 662, 662, 662, 736, 736, 737, 737, 766, 766, 766, 766, 826, 826, 826, 826, 1008, 1008, 1008, 1008, 1161, 1161, 1162, 1162, 1272, 1272, 1272, 1272, 1340, 1340, 1342, 1342, 1361, 1361, 1363, 1363], "q = (1/2, 1/2, 1/2)": [126, 126, 126, 126, 139, 139, 139, 139, 151, 151, 151, 151, 177, 177, 177, 177, 184, 184, 184, 184, 195, 195, 195, 195, 213, 213, 213, 213, 228, 228, 228, 228, 242, 242, 242, 242, 278, 278, 278, 278, 285, 285, 285, 285, 308, 308, 308, 308, 316, 316, 316, 316, 335, 335, 335, 335, 350, 350, 350, 350, 454, 454, 454, 454, 485, 485, 485, 485, 620, 620, 620, 620, 662, 662, 662, 662, 736, 736, 736, 736, 766, 766, 766, 766, 826, 826, 826, 826, 1008, 1008, 1008, 1008, 1161, 1161, 1161, 1161, 1272, 1272, 1272, 1272, 1341, 1341, 1341, 1341, 1362, 1362, 1362, 1362]}, "dispersion_cm-1": {"(ζ, 0, 0)": {"ζ = 0": [0, 0, 0, 52, 60, 70, 73, 92, 108, 109, 114, 128, 137, 143, 143, 149, 152, "…", 1380, 1412, 1432, 1448, 1471], "ζ = 1/4*": [79, 86, 89, 94, 97, 98, 107, 130, 140, 142, 147, 147, 148, 154, 163, "…", 1361, 1370, 1383, 1388, 1392], "ζ = 1/2": [109, 109, 118, 118, 121, 121, 133, 133, 140, 140, 146, 146, 166, 166, 172, 172, 177, 177, 185, 185, 191, 191, 198, 198, 223, 223, 228, 228, 242, 242, "…", 1269, 1269, 1336, 1336, 1340, 1340, 1353, 1353, 1361, 1361]}, "(0, ζ, 0)": {"ζ = 0": [0, 0, 0, 52, 60, 70, 73, 92, 109, 109, 116, 128, 136, 143, 144, 151, 152, "…", 1412, 1432, 1432, 1448, 1481], "ζ = 1/4*": [41, 52, 68, 70, 92, 95, 97, 111, 111, 115, 118, 127, 130, 134, 139, "…", 1404, 1422, 1449, 1451, 1476], "ζ = 1/2": [77, 77, 80, 80, 92, 92, 112, 112, 118, 118, 120, 120, 139, 139, 147, 147, 156, 156, 172, 172, 180, 180, 198, 198, 218, 218, 220, 220, 231, 231, "…", 1290, 1290, 1332, 1332, 1390, 1390, 1444, 1444, 1465, 1465]}, "(0, 0, ζ)": {"ζ = 0": [0, 0, 0, 53, 60, 70, 73, 92, 108, 109, 114, 128, 136, 143, 144, 149, 152, "…", 1411, 1432, 1448, 1471, 1474], "ζ = 1/4*": [15, 19, 32, 44, 52, 75, 81, 90, 94, 100, 118, 127, 141, 142, 149, "…", 1407, 1436, 1446, 1471, 1474], "ζ = 1/2": [30, 30, 36, 36, 65, 65, 85, 85, 90, 90, 124, 124, 140, 140, 152, 152, 159, 159, 160, 160, 174, 174, 188, 188, 194, 194, 213, 213, 222, 222, "…", 1291, 1291, 1354, 1354, 1397, 1397, 1442, 1442, 1473, 1473]}}, "density_of_states": {"bin_width_cm-1": 100, "percent_of_modes": [3, 19, 23, 11, 7, 0, 7, 7, 4, 0, 4, 3, 4, 6, 2]}, "mean_frequency_cm-1": 524, "mean_frequency_by_element_cm-1": {"Ca": 226, "B": 903, "O": 492}, "debye_temperature_of_the_mean_frequency_K": 1005, "widest_gap_cm-1": 176, "branch_groups": [{"branches": 60, "range_cm-1": [0, 398], "kinetic_energy_percent": {"O": 54, "Ca": 39}}, {"branches": 8, "range_cm-1": [445, 492], "kinetic_energy_percent": {"O": 85, "B": 12}}, {"branches": 4, "range_cm-1": [618, 639], "kinetic_energy_percent": {"O": 83, "B": 16}}, {"branches": 4, "range_cm-1": [662, 678], "kinetic_energy_percent": {"O": 88, "B": 12}}, {"branches": 8, "range_cm-1": [719, 769], "kinetic_energy_percent": {"B": 76, "O": 24}}, {"branches": 4, "range_cm-1": [821, 831], "kinetic_energy_percent": {"O": 84, "B": 16}}, {"branches": 4, "range_cm-1": [1007, 1011], "kinetic_energy_percent": {"O": 97}}, {"branches": 4, "range_cm-1": [1158, 1237], "kinetic_energy_percent": {"B": 61, "O": 39}}, {"branches": 4, "range_cm-1": [1268, 1292], "kinetic_energy_percent": {"B": 70, "O": 30}}, {"branches": 8, "range_cm-1": [1331, 1481], "kinetic_energy_percent": {"B": 73, "O": 27}}], "zero_point_energy_meV_per_atom": 97.5, "vibrational_free_energy_meV_per_atom": {"50 K": 97, "100 K": 96, "200 K": 89, "298 K": 76, "600 K": 5, "1000 K": -140}, "vibrational_entropy_J_per_K_mol_atoms": {"50 K": 0.7, "100 K": 3.5, "200 K": 10.1, "298 K": 15.8, "600 K": 28.9, "1000 K": 40.3}, "isochoric_heat_capacity_J_per_K_mol_atoms": {"50 K": 1.9, "100 K": 6.6, "200 K": 12.6, "298 K": 16.0, "600 K": 21.1, "1000 K": 23.3}, "isochoric_specific_heat_at_298_K_J_per_g_K": 0.791, "mean_on_site_force_constant_N_per_m": {"Ca": 141, "B": 632, "O": 341}, "rms_displacement_along_one_axis_at_298_K_Å": {"Ca": 0.083, "B": 0.081, "O": 0.095}, "rms_displacement_along_one_axis_at_0_K_Å": {"Ca": 0.047, "B": 0.054, "O": 0.06}, "rms_displacement_by_axis_at_298_K_Å": {"Ca": {"a": 0.082, "b": 0.084, "c": 0.082}, "B": {"a": 0.088, "b": 0.076, "c": 0.077}, "O": {"a": 0.11, "b": 0.088, "c": 0.086}}}, "measured": ["Measured on Ca2B2O5 (P21/c): heat capacity 147.1 J/(mol K) (298 K).", "Measured on Ca2B2O5 (phase not stated): heat capacity 147.1 J/(mol K) (298 K).", "Measured on Ca2B2O5 (phase not stated): heat capacity 35.16 cal/(mol K).", "Measured on Ca2B2O5 (phase not stated): standard entropy 34.7 cal/(mol K) (298 K).", "Measured on Ca2B2O5 (P21/c): standard entropy 145.1 J/(mol K) (298 K)."], "ground_state": {"method": "r²SCAN", "program": "dft", "energy_above_hull_meV_per_atom": 0, "magnetic_order": "none"}, "notes_on_the_results": {"notes": ["The zone's boundary is listed only where a wave doubles the cell. The softest mode there has 45% of its kinetic energy on O, 44% on Ca and 11% on B, and moves the atoms mostly along a."]}, "run_times": {"this_property": ["r²SCAN single point (36 atoms, 48 k-points): 54 s on 4 vCPUs (Intel Xeon).", "r²SCAN single point, 353 runs: from 10 s (36 atoms, 48 k-points) to 2.8 min (144 atoms, 12 k-points) on 16 vCPUs, summing to 3.9 h.", "r²SCAN DFPT permittivity and Born charges with their ground state (36 atoms, 24 k-points, further k-points of its own for the field's response): 19 s on 16 vCPUs (Intel Xeon).", "phonopy, phonon spectrum and thermal properties from given force constants (36 atoms): 19 s on 4 vCPUs (Intel Xeon).", "phonopy, phonon density of states from given force constants (36 atoms): 4 s on 4 vCPUs (Intel Xeon).", "phonopy, phonon dispersion from given force constants (36 atoms): 3 s on 4 vCPUs (Intel Xeon).", "Together these used 62 vCPU-hours."]}}